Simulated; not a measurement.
{"material": "amorphous Al₂O₃", "defect": "interstitial Ca", "method": "These results are calculated by density functional theory, in the hybrid HSE06 unless a key names another functional. The film is modelled by 6 periodic cells, with no surface, which were chosen from 8 for a low energy and a wide gap. First the learned potential PET-MAD-S 1.6 quenched them from the melt at about 60 K/ps, with springs to keep hot anions from pairing. r²SCAN then aged each by keeping whichever of over 100 local disturbances lowered it, and r²SCAN+rVV10 relaxed it to zero stress. Plain r²SCAN then relaxed its atoms once more. Each site is a random hollow of a cell. The film only relaxes about the defect, and isn't melted or annealed with it, so an impurity that was there during growth may be bonded otherwise. The search can move the defect by a bond or more, and to another place at each charge. Our plane-wave PAW DFT code relaxed each charge at fixed volume and spin, first in r²SCAN (500 eV) from distorted starts and from the neighbouring charges' structures, and then in HSE06 (450 eV) from the best of those, at the k-point (¼, ¼, ¼), with Γ too for the band edges. Spin–orbit coupling and zero-point motion are left out. Charged cells have Kumagai and Oba's correction, and vertical levels that of Gake et al., both in our own code, with the film's dielectric constants from perturbation theory in r²SCAN, at Γ in one to three of its cells. A carrier that is trapped away from the defect gets a point charge of its own, even in a neutral cell. Where such a neutral has one pair and no spin, the defect's point charge is shifted by the dipole of the ions' moves. With a distant carrier the correction is rough, and can be off by more than the error stated below.", "known_error": "In our tests, mostly on vacancies, H and main-group guests in oxides and nitrides, a site's thermodynamic level in HSE06 moved by 0.05 eV in VASP at the same structures (root mean square), by 0.2 in a cell four times as large, and by 0.2 with 60% more starts, which moved a mean of six sites by 0.1. Most hardly moved, and a few by 1 eV or more. Those starts moved HSE06's vertical levels by 0.4 eV, and formation energies in both HSE06 and r²SCAN by 0.2, apart from two sites in Si₃N₄. Where we compared them, HSE06's gaps of such cells lay from about 1.5 eV under measured ones (SiO₂ and AlN) to about 1 over (Nb₂O₅), so whether a level near an edge is in a real film's gap isn't settled.", "check_against_measurements": "In HSE06, eleven vertical levels in amorphous oxides were 0.9 eV from measured absorption, photoemission and detrapping energies (root mean square), which misses our bar of 0.6, though an absorption also has the attraction that these leave out. The error in a change was 1.2 eV, against 2.1 for predicting none. HSE06's thermodynamic levels in two silicate glasses failed against redox potentials in melts: under 80% of pairs were in order, and changes were worse than predicting none. A melt compensates each charge and these cells don't, and the errors follow the defect's charge, by about 1 eV for each unit.", "definitions": "A level is the Fermi level at which two relaxed charges are equal in energy, whatever barrier lies between them. A vertical level keeps the atoms of its first charge, and has no attraction between electron and hole. Each method's edges are its own highest filled and lowest empty levels of the same cell with nothing added. They can be tail states, and they and the film's own traps can lie on the miscoordinated atoms that a fast quench leaves. U is the level at which a charge gains an electron less that at which it loses one. It is given only at sites where every carrier is on or beside the defect, and the spin on the Ca changes in both steps with no bond between anions made or broken, so its mean needn't be the difference of the mean levels. A carrier counts as spread if under about half of it lies in a sphere of 15 atoms' volume. So small a cell can't hold a shallow, hydrogen-like state. A state with no unpaired electron is spin-restricted. Each method has its own state of each charge, which is the lowest that it found before any correction, except that one with a spread carrier has to be 0.7 eV lower to count, and one with a carrier trapped elsewhere 0.5 eV. Charges that weren't tried can be lower, as the film itself can trap further carriers. A bond is any contact within 0.45 Å of the covalent radii's sum that no third atom bridges at over 80°. But two cations, or two anions, that have two N or O neighbours in common count as bonded only if they share a filled orbital near the gap. Formation energies have the Fermi level at the method's own valence edge, and exchange atoms with fcc Ca. They leave out what the glass itself gained, where undoing the defect shows a gain. If the Ca held all the change, its formal valence would be the charge. An atom's spin or share is that in its Voronoi cell. Where a state lists contacts between the film's cations, two that have an N or O neighbour in common appear only if they share a filled orbital near the gap. A real bond can be missing from that list.", "charges_tried": ["+2", "+1", "0"], "site": "3 of 6", "place_angstrom": [5.44, 5.22, 3.27], "the_host_cells_atoms_by_number_of_bonds_in_r2scan": {"Al": {"4": 24, "5": 19, "6": 1}, "O": {"2": 4, "3": 59, "4": 3}}, "structure_before_relaxing_made_from_the_r2scan_host": {"lattice_angstrom": [[10.36, -0.039, 0.271], [-0.034, 10.699, -0.003], [0.277, 0.0, 10.578]], "positions_angstrom": {"Al1": [6.64, 3.49, 2.89], "Al2": [4.87, 0.6, 7.61], "Al3": [2.27, 4.06, 1.76], "Al4": [3.29, 3.56, 9.6], "Al5": [0.26, 8.84, 6.88], "Al6": [3.86, 2.22, 3.16], "Al7": [3.17, 7.87, 3.93], "Al8": [5.97, -0.2, 2.23], "Al9": [10.06, 8.43, 10.14], "Al10": [8.07, 2.17, 9.55], "Al11": [4.71, -0.04, 4.65], "Al12": [8.14, 10.13, 8.16], "Al13": [0.46, 6.26, 5.13], "Al14": [3.46, 5.35, 4.43], "Al15": [5.37, 5.02, 0.51], "Al16": [1.55, 4.8, 7.58], "Al17": [7.13, 4.72, 5.48], "Al18": [10.1, 0.79, 10.67], "Al19": [1.89, 7.46, 0.78], "Al20": [8.29, 7.27, 4.02], "Al21": [7.85, 9.95, 4.78], "Al22": [5.95, 6.98, 3.01], "Al23": [2.87, 0.37, 9.79], "Al24": [0.23, 5.87, 2.11], "Al25": [1.54, 1.74, 7.71], "Al26": [4.91, 2.13, 0.48], "Al27": [2.73, 7.64, 8.69], "Al28": [7.89, 6.03, 0.9], "Al29": [6.01, 8.45, 6.64], "Al30": [8.56, 1.35, 2.71], "Al31": [9.77, 3.57, 4.16], "Al32": [2.48, 9.98, 6.29], "Al33": [5.62, 10.11, 9.77], "Al34": [0.95, 1.42, 2.79], "Al35": [4.57, 7.96, 0.97], "Al36": [2.71, 10.08, 2.18], "Al37": [9.54, 3.67, 7.27], "Al38": [4.51, 5.61, 7.4], "Al39": [10.14, 9.27, 2.44], "Al40": [4.81, 3.06, 5.75], "Al41": [7.15, 7.49, 9.43], "Al42": [9.93, 0.85, 5.75], "Al43": [10.46, 4.06, 10.46], "Al44": [6.22, 3.58, 8.28], "O45": [9.73, 6.1, 3.99], "O46": [8.01, 3.18, 8.09], "O47": [0.76, 10.31, 5.93], "O48": [9.71, 9.16, 8.56], "O49": [5.12, 10.07, 6.33], "O50": [7.03, 6.0, 4.34], "O51": [5.39, 2.39, 2.24], "O52": [5.5, 8.72, 2.36], "O53": [8.98, 8.91, 3.73], "O54": [2.1, 6.56, 4.51], "O55": [1.24, 0.91, 9.28], "O56": [1.8, 3.81, 10.6], "O57": [6.08, 3.57, 4.6], "O58": [1.96, 5.85, 1.54], "O59": [8.75, 4.0, 5.64], "O60": [3.99, 3.88, 0.65], "O61": [2.33, 10.07, 0.54], "O62": [8.89, 0.64, 4.27], "O63": [9.52, 5.29, 1.0], "O64": [4.83, 7.33, 7.3], "O65": [8.72, 0.54, 9.47], "O66": [9.81, 9.76, 0.74], "O67": [3.24, 9.4, 4.8], "O68": [7.5, 0.5, 1.72], "O69": [6.82, 5.84, 10.0], "O70": [4.52, 6.76, 4.11], "O71": [0.61, 4.18, 2.72], "O72": [6.48, 0.24, 8.48], "O73": [6.27, 4.9, 6.99], "O74": [6.35, -0.06, 4.04], "O75": [3.4, 4.04, 3.31], "O76": [10.36, 2.04, 7.15], "O77": [5.26, 6.37, 12.15], "O78": [8.5, 10.51, 6.46], "O79": [2.94, 0.8, 7.09], "O80": [3.82, 1.87, 9.85], "O81": [7.62, 7.09, 2.31], "O82": [2.41, 2.12, 2.14], "O83": [4.13, 1.72, 4.85], "O84": [1.13, 10.33, 2.92], "O85": [2.72, 6.01, 7.96], "O86": [10.08, 7.45, 6.29], "O87": [6.79, 4.61, 1.56], "O88": [3.88, 4.59, 5.97], "O89": [6.04, 8.53, 10.32], "O90": [5.19, 0.34, 0.63], "O91": [4.09, 0.24, 2.92], "O92": [7.08, 8.35, 5.21], "O93": [0.41, 2.14, 4.32], "O94": [2.04, 8.68, 7.39], "O95": [2.98, 8.29, 2.2], "O96": [10.09, 1.34, 1.84], "O97": [8.33, 3.04, 3.17], "O98": [6.45, 2.78, 9.97], "O99": [4.09, 10.17, 8.88], "O100": [7.21, 8.49, 7.98], "O101": [10.36, 4.52, 8.72], "O102": [8.67, 7.4, 10.3], "O103": [3.35, 7.56, -0.3], "O104": [0.7, 4.76, 6.04], "O105": [5.34, 2.32, 7.24], "O106": [2.33, 3.29, 8.04], "O107": [1.25, 7.65, 9.76], "O108": [4.68, 4.48, 8.83], "O109": [9.48, 2.62, 10.47], "O110": [10.73, 7.66, 2.03], "Ca111": [5.44, 5.22, 3.27]}}, "gap_in_hse06_ev": 5.53, "gap_in_r2scan_ev": 4.41, "levels": [{"charges": "+2/+1", "above_valence_edge_in_hse06_ev": 4.91, "below_conduction_edge_in_hse06_ev": 0.62, "above_valence_edge_in_r2scan_ev": 3.93, "notes_on_hse06": ["Here a carrier lies mainly on the film's atoms beyond the defect's first neighbours at charge +1, in a trap that the film has anyway or that the defect made."]}, {"charges": "+1/0", "above_valence_edge_in_hse06_ev": 4.09, "below_conduction_edge_in_hse06_ev": 1.43, "above_valence_edge_in_r2scan_ev": 3.36, "notes_on_hse06": ["Here a carrier lies mainly on the film's atoms beyond the defect's first neighbours at charge +1 and 0, in a trap that the film has anyway or that the defect made."]}, {"charges": "+2/0", "above_valence_edge_in_hse06_ev": 4.5, "below_conduction_edge_in_hse06_ev": 1.02, "above_valence_edge_in_r2scan_ev": 3.65, "notes_on_hse06": ["Here a carrier lies mainly on the film's atoms beyond the defect's first neighbours at charge 0, in a trap that the film has anyway or that the defect made."]}], "states_in_hse06": [{"charge": "+2", "unpaired_electrons": 0, "lowest_of_the_charges_tried_at_fermi_levels": "below 4.50 eV", "formation_energy_in_r2scan_ev": -6.58, "correction_included_in_hse06_ev": 1.03, "bonds_of_the_added_Ca": "O at 2.18, O at 2.29, O at 2.38, O at 2.44, O at 2.44, O at 2.46, O at 2.65 Å", "other_minima": [{"uncorrected_energy_over_this_in_hse06_ev": 0.07, "unpaired_electrons": 0}], "unpaired_electrons_tried_in_either_method": [0], "starts": {"HSE06": 2, "r²SCAN": 9}, "largest_force_ev_per_angstrom": 0.044, "relaxed_positions_of_atoms_that_moved_over_0.15_angstrom": {"Al1": [6.89, 3.12, 2.63], "Al3": [2.45, 4.16, 1.65], "Al5": [0.12, 8.91, 6.92], "Al7": [3.31, 7.92, 3.94], "Al8": [5.89, 0.2, 2.1], "Al9": [9.91, 8.35, 10.25], "Al10": [7.93, 2.12, 9.7], "Al13": [0.57, 6.48, 5.1], "Al14": [2.5, 4.82, 4.53], "Al15": [5.52, 4.94, 0.27], "Al17": [7.35, 4.45, 5.5], "Al20": [8.42, 7.26, 4.34], "Al21": [7.95, 10.01, 4.87], "Al22": [6.3, 8.43, 3.34], "Al24": [0.38, 5.94, 2.2], "Al26": [4.74, 2.23, 0.41], "Al27": [2.53, 7.59, 8.71], "Al28": [7.93, 6.13, 1.3], "Al30": [8.82, 1.57, 2.9], "Al31": [10.02, 3.68, 4.37], "Al34": [1.09, 1.4, 2.76], "Al35": [4.65, 7.92, 0.82], "Al37": [9.38, 3.42, 7.52], "Al38": [4.35, 5.53, 7.24], "Al40": [5.0, 3.15, 5.78], "Al41": [7.08, 7.28, 9.29], "O46": [7.85, 3.0, 8.16], "O48": [9.61, 9.08, 8.67], "O50": [7.37, 5.97, 4.85], "O51": [5.26, 2.48, 2.12], "O52": [5.64, 9.1, 1.86], "O54": [2.23, 6.65, 4.46], "O57": [6.28, 3.49, 4.39], "O59": [8.98, 3.87, 5.85], "O60": [3.96, 3.98, 0.53], "O62": [8.78, 0.8, 4.43], "O63": [9.57, 5.32, 1.19], "O64": [4.85, 7.17, 7.07], "O65": [8.6, 0.49, 9.63], "O66": [9.69, 9.73, 0.82], "O68": [7.34, 1.36, 2.07], "O69": [6.68, 5.58, 9.45], "O70": [4.96, 7.56, 4.07], "O71": [1.03, 4.4, 3.16], "O73": [6.09, 4.49, 6.73], "O74": [6.35, -0.36, 3.87], "O75": [3.55, 4.17, 3.26], "O77": [5.44, 6.35, 11.84], "O78": [8.6, 10.41, 6.54], "O80": [3.66, 1.9, 9.88], "O81": [7.52, 7.2, 2.68], "O83": [4.3, 1.77, 4.82], "O86": [9.98, 7.55, 6.21], "O88": [3.75, 4.51, 5.81], "O89": [5.99, 8.44, 10.05], "O90": [5.33, 0.53, 0.45], "O97": [8.67, 3.29, 3.24], "O98": [6.35, 2.95, 10.05], "O100": [7.25, 8.35, 7.86], "O102": [8.48, 7.28, 10.48], "O104": [1.06, 4.86, 5.76], "O107": [1.12, 7.6, 9.83], "O108": [4.5, 4.42, 8.64], "Ca111": [5.54, 5.58, 3.38]}}, {"charge": "+1", "unpaired_electrons": 1, "carriers": "some trapped elsewhere in the film", "formation_energy_in_r2scan_ev": -2.65, "correction_included_in_hse06_ev": 0.57, "bonds_of_the_added_Ca": "O at 2.21, O at 2.30, O at 2.35, O at 2.37, O at 2.40, O at 2.49 Å", "atoms_with_most_spin": [{"atom": "Al13", "spin": 0.39, "from_the_added_atom_angstrom": 5.4, "bonds": "O at 1.78, O at 1.86, O at 1.87, O at 1.93 Å"}, {"atom": "Al16", "spin": 0.16, "from_the_added_atom_angstrom": 5.8, "bonds": "O at 1.75, O at 1.80, O at 1.82, O at 1.85 Å"}], "other_minima": [{"uncorrected_energy_over_this_in_hse06_ev": 0.07, "unpaired_electrons": 1}], "unpaired_electrons_tried_in_either_method": [1], "starts": {"HSE06": 3, "r²SCAN": 15}, "largest_force_ev_per_angstrom": 0.03, "relaxed_positions_of_atoms_that_moved_over_0.15_angstrom": {"Al1": [7.0, 3.07, 2.65], "Al3": [2.44, 4.18, 1.66], "Al4": [3.17, 3.62, 9.52], "Al5": [-0.15, 9.01, 6.7], "Al7": [3.33, 7.9, 3.98], "Al8": [5.93, 0.19, 2.13], "Al9": [9.91, 8.32, 10.21], "Al10": [7.95, 2.12, 9.72], "Al12": [8.06, 9.99, 8.27], "Al13": [0.58, 6.42, 5.33], "Al14": [2.53, 4.79, 4.53], "Al15": [5.57, 4.94, 0.34], "Al16": [1.42, 4.87, 7.45], "Al17": [7.36, 4.37, 5.5], "Al20": [8.48, 7.09, 4.55], "Al21": [7.83, 10.2, 4.93], "Al22": [6.4, 8.44, 3.36], "Al24": [0.41, 5.95, 2.29], "Al26": [4.74, 2.24, 0.42], "Al27": [2.46, 7.58, 8.72], "Al28": [8.0, 6.17, 1.38], "Al29": [6.05, 8.29, 6.5], "Al30": [8.83, 1.34, 3.19], "Al31": [10.02, 3.76, 4.36], "Al32": [2.33, 9.92, 6.3], "Al34": [1.1, 1.44, 2.71], "Al35": [4.65, 7.91, 0.85], "Al37": [9.38, 3.43, 7.55], "Al38": [4.37, 5.51, 7.24], "Al39": [10.23, 9.48, 2.43], "Al40": [5.02, 3.12, 5.79], "Al41": [7.07, 7.26, 9.32], "O45": [9.86, 5.9, 4.15], "O46": [7.86, 2.96, 8.18], "O48": [9.58, 8.98, 8.62], "O49": [5.25, 10.0, 6.24], "O50": [7.28, 5.94, 4.94], "O51": [5.31, 2.5, 2.11], "O52": [5.73, 9.08, 1.86], "O53": [8.96, 10.04, 3.5], "O57": [6.28, 3.46, 4.38], "O59": [9.0, 3.92, 5.9], "O60": [3.98, 4.02, 0.54], "O62": [8.34, 1.21, 4.95], "O63": [9.61, 5.35, 1.24], "O64": [4.92, 7.12, 6.99], "O65": [8.61, 0.48, 9.64], "O68": [7.38, 1.31, 2.18], "O69": [6.67, 5.57, 9.48], "O70": [5.02, 7.59, 4.08], "O71": [1.08, 4.31, 3.05], "O72": [6.5, 0.1, 8.42], "O73": [6.13, 4.42, 6.75], "O74": [6.3, -0.37, 3.91], "O75": [3.58, 4.17, 3.25], "O77": [5.52, 6.38, 11.9], "O78": [8.7, 10.21, 6.6], "O80": [3.66, 1.93, 9.89], "O81": [7.77, 7.29, 2.81], "O82": [2.51, 2.24, 2.13], "O83": [4.28, 1.76, 4.83], "O84": [1.3, 10.39, 2.91], "O86": [9.82, 7.77, 5.72], "O87": [6.94, 4.63, 1.63], "O88": [3.83, 4.52, 5.78], "O89": [5.97, 8.43, 10.05], "O90": [5.34, 0.53, 0.47], "O92": [7.28, 8.47, 5.07], "O93": [0.32, 2.0, 4.19], "O94": [1.82, 8.63, 7.37], "O95": [3.17, 8.28, 2.21], "O97": [8.7, 3.21, 3.27], "O98": [6.38, 2.93, 10.08], "O100": [7.24, 8.29, 7.86], "O102": [8.46, 7.29, 10.52], "O104": [1.13, 4.6, 5.65], "O105": [5.3, 2.17, 7.27], "O106": [2.18, 3.33, 8.01], "O107": [1.1, 7.56, 9.9], "O108": [4.53, 4.37, 8.62], "O110": [10.79, 7.79, 2.27], "Ca111": [5.51, 5.53, 3.45]}}, {"charge": "0", "unpaired_electrons": 0, "carriers": "some trapped elsewhere in the film", "lowest_of_the_charges_tried_at_fermi_levels": "above 4.50 eV", "formation_energy_in_r2scan_ev": 0.71, "correction_included_in_hse06_ev": 0.22, "bonds_of_the_added_Ca": "O at 2.22, O at 2.29, O at 2.31, O at 2.37, O at 2.46, O at 2.47 Å", "shortest_new_or_shortened_unbridged_contacts_between_the_films_cations": ["Al13–Al16 at 2.56 Å"], "trapped_pairs": [{"what": "a pair of electrons", "mainly_on": [{"atom": "Al16", "share": 0.29, "from_the_added_atom_angstrom": 5.9, "bonds": "O at 1.79, O at 1.83, O at 1.88, Al at 2.56 Å"}, {"atom": "Al13", "share": 0.27, "from_the_added_atom_angstrom": 5.3, "bonds": "O at 1.85, O at 1.92, O at 1.94, O at 1.98, Al at 2.56 Å"}, {"atom": "O104", "share": 0.12, "from_the_added_atom_angstrom": 4.8, "bonds": "Al at 1.70, Al at 1.83, Al at 1.98 Å"}]}], "other_minima": [{"uncorrected_energy_over_this_in_hse06_ev": 0.14, "unpaired_electrons": 0}], "unpaired_electrons_tried_in_either_method": [0, 2], "starts": {"HSE06": 2, "r²SCAN": 32}, "largest_force_ev_per_angstrom": 0.037, "relaxed_positions_of_atoms_that_moved_over_0.15_angstrom": {"Al1": [6.96, 3.06, 2.64], "Al2": [4.88, 0.46, 7.54], "Al3": [2.35, 4.14, 1.61], "Al4": [3.17, 3.68, 9.44], "Al5": [-0.19, 8.94, 6.66], "Al7": [3.32, 7.91, 4.03], "Al8": [5.92, 0.18, 2.15], "Al9": [9.91, 8.32, 10.22], "Al10": [7.95, 2.08, 9.73], "Al12": [8.07, 9.97, 8.28], "Al13": [0.59, 6.18, 5.4], "Al14": [2.71, 4.83, 4.64], "Al15": [5.53, 4.96, 0.35], "Al16": [1.3, 5.1, 7.61], "Al17": [7.44, 4.28, 5.4], "Al19": [1.87, 7.55, 0.91], "Al20": [8.52, 7.03, 4.54], "Al21": [7.82, 10.17, 4.94], "Al22": [6.41, 8.42, 3.38], "Al26": [4.71, 2.26, 0.4], "Al27": [2.49, 7.64, 8.8], "Al28": [7.92, 6.19, 1.34], "Al29": [6.07, 8.28, 6.5], "Al30": [8.83, 1.36, 3.26], "Al31": [10.12, 3.73, 4.29], "Al32": [2.3, 9.92, 6.34], "Al34": [1.07, 1.49, 2.63], "Al37": [9.41, 3.44, 7.54], "Al38": [4.35, 5.53, 7.33], "Al39": [10.22, 9.48, 2.43], "Al40": [5.09, 3.11, 5.79], "Al41": [7.05, 7.29, 9.34], "Al44": [6.16, 3.44, 8.26], "O45": [9.9, 5.84, 4.09], "O46": [7.91, 2.88, 8.18], "O48": [9.6, 8.96, 8.61], "O49": [5.27, 9.98, 6.25], "O50": [7.3, 5.87, 4.88], "O51": [5.28, 2.51, 2.09], "O52": [5.74, 9.08, 1.88], "O53": [8.95, 10.02, 3.53], "O54": [2.29, 6.59, 4.58], "O57": [6.23, 3.45, 4.34], "O59": [9.06, 3.92, 5.89], "O60": [3.95, 4.04, 0.51], "O62": [8.28, 1.18, 5.01], "O63": [9.52, 5.39, 1.14], "O64": [4.96, 7.1, 7.02], "O65": [8.61, 0.44, 9.65], "O68": [7.36, 1.3, 2.23], "O69": [6.68, 5.62, 9.55], "O70": [5.01, 7.6, 4.1], "O71": [0.75, 4.04, 2.52], "O72": [6.5, 0.08, 8.44], "O73": [6.27, 4.29, 6.71], "O74": [6.29, -0.41, 3.93], "O75": [3.49, 4.15, 3.25], "O77": [5.51, 6.39, 11.93], "O78": [8.69, 10.15, 6.6], "O80": [3.66, 1.97, 9.81], "O81": [7.76, 7.28, 2.8], "O82": [2.55, 2.18, 2.07], "O83": [4.28, 1.77, 4.84], "O84": [1.28, 10.42, 2.88], "O85": [2.75, 6.0, 8.18], "O86": [9.84, 7.62, 5.75], "O89": [5.93, 8.44, 10.07], "O90": [5.3, 0.53, 0.48], "O92": [7.3, 8.42, 5.08], "O93": [0.21, 1.89, 4.12], "O94": [1.88, 8.63, 7.43], "O95": [3.15, 8.31, 2.25], "O97": [8.61, 3.22, 3.35], "O98": [6.38, 2.89, 10.05], "O100": [7.24, 8.29, 7.87], "O101": [10.19, 4.49, 8.79], "O102": [8.43, 7.36, 10.53], "O103": [3.23, 7.69, -0.26], "O104": [1.15, 4.3, 5.08], "O105": [5.31, 2.12, 7.26], "O106": [2.14, 3.45, 7.94], "O107": [1.1, 7.55, 9.93], "O108": [4.62, 4.32, 8.59], "O110": [10.75, 7.78, 2.27], "Ca111": [5.52, 5.53, 3.45]}}]}